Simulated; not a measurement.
{"formula": "Ca4Bi6O13", "space_group": "Amm2", "property": "refractive index and optical absorption", "method": {"name": "r²SCAN by independent particles, moved to HSE06's gap, without excitons, local fields, phonons or spin–orbit coupling", "program": "dft", "known_error": "In our tests on 54 crystals with direct gaps over 1.2 eV, it missed the refractive index measured below the gap by 3% on average, while Abbe numbers were about a quarter too high, and absorption near the edge was often only half the measured."}, "notes": ["If p, d or f levels of Bi form a band edge, spin–orbit coupling mixes them, which can brighten a weak or forbidden transition, though not one that parity forbids, and can shrink the spread between polarisations.", "The onsets share the error of HSE06's gap. In our tests on 150 semiconductors to which it gave 1 to 4 eV, HSE06 missed the measured gap by 0.3 eV on average, and was up to about 1 eV too narrow in ionic ones.", "The remaining notes are on the crystal's structure and ground state.", "With spin–orbit coupling a gap in r²SCAN is usually too narrow, so it needn't be nearer the real one than the gap without."], "caution": "Some of these results are doubtful; see the notes after them.", "structure": {"cell": {"a": 7.229, "b": 17.473, "c": 5.935}, "sites": [["Ca", "8f", 0.2469, 0.2147, 0], ["Bi", "4c", 0.2723, 0, 0.0707], ["Bi", "4d", 0, 0.1118, 0.5495], ["Bi", "4e", 0.5, 0.1136, 0.558], ["O", "2a", 0, 0, 0.168], ["O", "4d", 0, 0.217, 0.7156], ["O", "4e", 0.5, 0.2203, 0.706], ["O", "8f", 0.2433, 0.1536, 0.3559], ["O", "8f", 0.267, 0.0895, 0.8401]], "relaxed_in": "r²SCAN", "starting_structure": "a calculated one from the Materials Project"}, "values": {"refractive_index_at_long_wavelengths": 2.22, "electronic_permittivity": 4.92, "refractive_index_at_589_nm": 2.33, "refractive_index_at_589_nm_by_polarisation": {"along a": 2.43, "along b": 2.28, "along c": 2.26}, "birefringence_at_long_wavelengths": 0.124, "birefringence_at_589_nm": 0.163, "abbe_number": 14, "onset_of_direct_absorption_at_1_per_μm_eV": 3.21, "onset_above_band_gap_eV": 0.31, "onset_of_direct_absorption_at_10_per_μm_eV": 3.49, "direct_absorption_at_589_nm_per_μm": 0, "efficiency_of_an_ideal_solar_cell_0.5_μm_thick_by_direct_absorption_percent": 2.6}, "ground_state": {"method": "r²SCAN", "program": "dft", "energy_above_hull_meV_per_atom": 4, "magnetic_order": "none"}, "notes_on_the_results": {"notes": ["Every transition is moved up by 0.63 eV, which makes the least direct gap 2.90 eV, as in HSE06. That is also its band gap.", "The transition across r²SCAN's least direct gap, at Γ, is weak: its Kane energy 2|p|²/m is 0.01 eV, as a mean over polarisations (0.00 along a, 0.04 along b and 0.00 along c). The first transition at that point whose mean Kane energy is 1 eV or more lies 0.31 eV higher.", "Direct absorption that is under 1 per μm, but can still matter in a thick piece, begins at the least direct gap of 2.90 eV.", "Some polarisation reaches 1 per μm at 3.20 eV, and at 3.54 eV all of them do, a spread of 0.34 eV. By axis, it is first reached at 3.20 eV along a, 3.25 eV along b and 3.54 eV along c.", "Up to 10 eV, the mean ε₂, smoothed, has peaks of 2.9 at 4.3 eV and 6.7 at 5.7 eV.", "Sunlight (AM1.5G) offers 2.5 mA/cm² above the band gap of 2.90 eV, of which a film 500 nm thick on a mirror, with no reflection at its front, absorbs 1.1. With only the radiative loss of a perfect absorber with that gap, a film's efficiency would be 2.6%.", "Spin–orbit coupling, which is left out, narrows the band gap by 0.11 eV, and may move the onsets by as much.", "The remaining notes are on the crystal's structure and ground state.", "The crystal's relaxation began in space group Pm with 23 atoms in the primitive cell, and ended within 0.03 Å of the higher symmetry of space group Amm2.", "Without spin–orbit coupling, a wide gap in r²SCAN of an oxide of Bi is typically within about 10% of the measured edge of absorption."]}, "run_times": {"this_property": ["HSE06 single point with band energies (23 atoms, 24 k-points, bands at 2 k-points): 47 s on 16 vCPUs (AMD EPYC).", "r²SCAN single point with independent-particle optics, 2 runs (23 atoms, 54 k-points): 55 s (1 k-point for the optics, 55 empty bands) and 37 min (97 empty bands) on 4 vCPUs (AMD EPYC).", "Together these used 2.7 vCPU-hours."]}}